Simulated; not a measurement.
{"formula": "Ti2FePdPt2Al2", "space_group": "P-4m2", "property": "plasma frequency and Fermi velocity", "method": {"name": "r²SCAN", "program": "The DFT code and BoltzTraP2 26.3.1", "known_error": "In our tests on 28 metals, its plasma frequencies missed the measured ones by 13% in the median and were mostly too high, most of all in the magnets Fe and FeSn, at 1.7 and 2.6 times the measured."}, "notes": ["BoltzTraP2 interpolated the bands from 231 irreducible k-points. The sums over the Fermi surface are at 300 K, without spin–orbit coupling. The plasma frequency is Drude's, unscreened. All electrons are taken to have one mean free path λ, which isn't calculated. Correlations that make electrons heavier are left out.", "These are the figures of the magnetic order that is given, and can change much with that order.", "The remaining notes are on the crystal's structure and ground state.", "r²SCAN can give a metal moments that are too large, or that the real one lacks, and can choose the wrong order."], "structure": {"cell": {"a": 4.324, "c": 6.205}, "sites": [["Ti", "2g", 0, 0.5, 0.2402], ["Fe", "1a", 0, 0, 0], ["Pd", "1c", 0.5, 0.5, 0.5], ["Pt", "1b", 0.5, 0.5, 0], ["Pt", "1d", 0, 0, 0.5], ["Al", "2g", 0, 0.5, 0.7531]], "relaxed_in": "r²SCAN", "starting_structure": "a calculated one from the Open Quantum Materials Database"}, "values": {"plasma_frequency_eV": 3.31, "rms_fermi_velocity_1e5_m_per_s": 3.49, "resistivity_times_mean_free_path_1e-16_ohm_m2": 16.6, "lowest_plasma_frequency_eV": 3.24, "highest_plasma_frequency_eV": 3.43, "resistivity_times_mean_free_path_along_best_axis_1e-16_ohm_m2": 15.2, "resistivity_times_mean_free_path_along_worst_axis_1e-16_ohm_m2": 17.4}, "ground_state": {"method": "r²SCAN", "program": "dft", "energy_above_hull_meV_per_atom": 0, "magnetic_order": "antiferromagnetic"}, "notes_on_the_results": {"notes": ["The plasma frequency is 3.24 eV in the ab plane and 3.43 along c, with a root mean square of 3.31. On their own k-mesh, these sums have 0.50 states per eV and atom at the Fermi level.", "The resistivity times λ is 17.4 × 10⁻¹⁶ Ω m² in the ab plane and 15.2 along c, with a harmonic mean of 16.6."]}, "run_times": {"this_property": ["r²SCAN single point with band energies, 5 runs (16 atoms, 360 k-points, spin-polarised): from 35 s (bands at 45 k-points) to 97 s (bands at 320 k-points) on 16 vCPUs (AMD EPYC), summing to 5.3 min.", "BoltzTraP2, band interpolation and Boltzmann transport, 3 runs (16 atoms, 24 bands): from 5 s (100 irreducible k-points) to 6 s (231 irreducible k-points) on 4 vCPUs (AMD EPYC), summing to 17 s.", "Together these used 87 vCPU-minutes."]}}